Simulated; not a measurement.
{"formula": "BiCrGeO5", "space_group": "P-1", "property": "band gap and magnetic moments under pressure", "method": {"name": "r²SCAN+U (U = 1 eV on Cr), from cells of slightly less and more volume with the shape and atoms relaxed, at 0 K", "program": "dft", "known_error": "In our tests of r²SCAN on nine mostly stiff crystals without moments, the gap's dE/d ln V was on average 1.0 eV from the measured one and its dE/dP 7 meV per GPa, though a soft crystal's error per GPa can be many times that, and those tests say nothing of a magnet's slopes."}, "notes": ["The slopes leave out spin–orbit coupling, which can change them.", "The remaining notes are on the crystal's structure and ground state.", "In our tests on oxides, the gap in r²SCAN with a U missed measured ones by 0.5 eV on average, and was about as often too wide as too narrow.", "With spin–orbit coupling a gap in r²SCAN+U is usually too narrow, so it needn't be nearer the real one than the gap without.", "r²SCAN+U can choose the wrong magnetic order, or give one to a crystal that really has none."], "caution": "Some of these results are doubtful; see the notes after them.", "structure": {"cell": {"a": 5.44, "b": 5.747, "c": 7.147, "alpha": 108.28, "beta": 99.91, "gamma": 106.9}, "sites": [["Bi", "2i", 0.3249, 0.6924, 0.2238], ["Cr", "1a", 0, 0, 0], ["Cr", "1b", 0, 0, 0.5], ["Ge", "2i", 0.3132, 0.6661, 0.7212], ["O", "2i", 0.0445, 0.8888, 0.2288], ["O", "2i", 0.0555, 0.6666, 0.8439], ["O", "2i", 0.2803, 0.3498, 0.5671], ["O", "2i", 0.2982, 0.8575, 0.5674], ["O", "2i", 0.3928, 0.2127, 0.0775]], "relaxed_in": "r²SCAN+U (U = 1 eV on Cr)", "starting_structure": "a calculated one from the Alexandria database"}, "values": {"gap_slope_with_pressure_meV_per_GPa": null, "gap_slope_with_log_volume_eV": null, "least_direct_gap_slope_with_log_volume_eV": null, "log_moment_slope_with_log_volume": 0.09, "hydrostatic_bulk_modulus_GPa": 109}, "ground_state": {"method": "r²SCAN+U", "program": "dft", "energy_above_hull_meV_per_atom": 33, "band_gap_eV": 2.26, "band_gap_with_spin_orbit_eV": 1.98, "magnetic_order": "antiferromagnetic"}, "notes_on_the_results": {"notes": ["With 2% less and more volume (steps of 0.02 in ln V), and the shape and atoms relaxed, in the same magnetic order, the pressure changes by +2.24 and −2.10 GPa, which is a bulk modulus of 109 GPa. Each 1% of volume changes a by 0.46%, b by 0.12% and c by 0.31%, and the angles too.", "The r²SCAN+U gap changes by +42 meV when squeezed and by −31 meV when stretched. Those make no single slope. The squeezed side alone gives a dE/d ln V of −2.09 eV and the stretched side −1.54, and neither counts as a result.", "The least direct gap changes by +59 meV when squeezed and by −44 meV when stretched. Those make no single slope. The squeezed side alone gives a dE/d ln V of −2.93 eV and the stretched side −2.20, and neither counts as a result.", "The integral of the spin density's size, which is 0.39 μB per atom, changes by −0.16% when squeezed and by +0.20% when stretched, so d ln m/d ln V is 0.09.", "The remaining notes are on the crystal's structure and ground state.", "The crystal's relaxation began in space group C2/c with 16 atoms in the primitive cell, and didn't keep that symmetry.", "The ground state's band edges weren't searched for again with spin–orbit coupling, so its gap with that may be too wide."]}, "run_times": {"this_property": ["r²SCAN+U relaxation in a fixed cell, 11 runs (32 atoms, 120 k-points, spin-polarised): from 77 s (4 steps) to 2.4 min (6 steps) on 16 vCPUs (AMD EPYC), summing to 20 min.", "r²SCAN+U single point with band energies, 3 runs (32 atoms, 120 k-points, spin-polarised): from 43 s (bands at 46 k-points) to 64 s (bands at 75 k-points) on 16 vCPUs (AMD EPYC), summing to 2.6 min.", "Together these used 6.1 vCPU-hours."]}}